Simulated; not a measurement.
{"formula": "AgCdGaTe3", "space_group": "Cm", "property": "band gap under pressure", "method": {"name": "r²SCAN+rVV10, from cells of slightly less and more volume with the shape and atoms relaxed, at 0 K", "program": "dft", "known_error": "In our tests of r²SCAN on nine mostly stiff crystals without moments, the gap's dE/d ln V was on average 1.0 eV from the measured one and its dE/dP 7 meV per GPa, though a soft crystal's error per GPa can be many times that."}, "notes": ["The remaining notes are on the crystal's structure and ground state.", "The ground state's two gaps alone don't show whether spin–orbit coupling has inverted the bands.", "r²SCAN+rVV10 puts Cu's and Ag's filled d levels too high, so such a compound's gap is typically 0.6 to 1.1 eV too narrow, and can close.", "With spin–orbit coupling a gap in r²SCAN+rVV10 is usually too narrow, unless the bands are inverted, so it needn't be nearer the real one than the gap without."], "caution": "Some of these results are doubtful; see the notes after them.", "values": {"gap_slope_with_pressure_meV_per_GPa": 49.8, "gap_slope_with_log_volume_eV": -2.29, "least_direct_gap_slope_with_log_volume_eV": -2.29, "hydrostatic_bulk_modulus_GPa": 46.1}, "structure": {"cell": {"a": 14.825, "b": 4.427, "c": 6.43, "beta": 115.76}, "sites": [["Ag", "2a", 0, 0, 0], ["Cd", "2a", 0.3273, 0, 0.3238], ["Ga", "2a", 0.6592, 0, 0.6402], ["Te", "2a", 0.1593, 0, 0.8831], ["Te", "2a", 0.5006, 0, 0.2534], ["Te", "2a", 0.8247, 0, 0.59]], "relaxed_in": "r²SCAN+rVV10", "starting_structure": "a calculated one, made by putting other elements into a structure from the Materials Project or the Crystallography Open Database and relaxing it with the learned potential PET-OMat"}, "ground_state": {"method": "r²SCAN+rVV10", "program": "dft", "energy_above_hull_meV_per_atom": 22, "band_gap_eV": 0.3, "band_gap_with_spin_orbit_eV": 0.2, "magnetic_order": "none"}, "notes_on_the_results": {"notes": ["With 1% less and more volume (steps of 0.01 in ln V), and the shape and atoms relaxed, the pressure changes by +0.47 and −0.45 GPa, which is a bulk modulus of 46.1 GPa. Each 1% of volume changes a by 0.31%, b by 0.39% and c by 0.28%, and the angles too.", "The r²SCAN+rVV10 gap changes by +23 meV when squeezed and by −23 meV when stretched, so dE/d ln V is −2.29 eV and dE/dP is 49.8 meV per GPa.", "The gap stays direct, so the least direct gap has nearly the same slope.", "Spin–orbit coupling may invert the bands, and these values, which leave it out, could then be far off."]}, "run_times": {"this_property": ["r²SCAN+rVV10 relaxation in a fixed cell, 7 runs (6 atoms, 192 k-points): from 10 s (1 step) to 23 s (5 steps) on 16 vCPUs (AMD EPYC), summing to 2.1 min.", "r²SCAN+rVV10 single point with band energies, 3 runs (6 atoms, 135 k-points, bands at 164 k-points): 10 to 15 s each on 16 vCPUs (AMD EPYC), summing to 37 s.", "Together these used 43 vCPU-minutes."]}}